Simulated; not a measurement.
{"compound": "Ga(C7H11N2)(Me)2", "formula": "C9H17GaN2", "g_per_mol": 223.0, "ligands_with_charges_guessed_from_their_bond_lengths": {"C7H11N2": "CN(C)Cc1ccc[n-]1, bound by 2 N in the start", "Me": "[CH3-], bound by 1 C in the start"}, "crystal": "This packing is hypothetical. The start is the measured structure of Al(C7H11N2)(Me)2 (at 150 K, Chia-Fu Tsai et al., 2004, doi:10.1021/ic035261z; COD 4310739), with its Al replaced by Ga. A real crystal of the compound, if there is one, may pack or join in another way, which would probably make it less volatile. As it's used here, it's in P2_1/c and is made of molecules, with 4 C9H17GaN2 in a primitive cell.", "method": "Plane-wave PAW DFT in VASP 6.6.1, at 520 eV, without spin–orbit coupling. rev-vdW-DF2 relaxed the crystal, with its cell and in its starting symmetry unless a mode at Γ proved clearly unstable, and the free molecule. r²SCAN-D4, r²SCAN+rVV10 and, in all but the dearest crystals, PBE0-D4 are single points on those structures. The compound is taken to stay this crystal and to evaporate whole: melting, other crystal forms, the loss of a ligand and decomposition weren't calculated, so a value doesn't show that it can be sublimed. Each molecule is in a cube that keeps it over 9 Å from its images, with a dipole correction. The crystal's k-mesh is 2×2×2 for its energies, in a primitive cell of 8.5×9.0×14.2 Å, and repeats over at least 10.5 Å for its relaxation. PBE0's exact exchange is cut off at 7 Å in both phases. No larger or smaller molecule was tried in the vapour. Its vibrations weren't calculated, so it has no vapour pressure, and the crystal's stability is untested.", "known_errors": ["In a check against measurements, rev-vdW-DF2 met our marks for enthalpies and temperatures, but missed our mark for changes between like compounds. They're mostly halides, carbonyls, cyclopentadienyls and β-diketonates, with no amide or alkoxide. Some vibrations, single points and gases' shapes were redone after its first scores.", "On 69 measured crystals the enthalpy's mean error was 13% in rev-vdW-DF2, 13% in r²SCAN-D4, 19% in r²SCAN+rVV10 and 11% in PBE0-D4, with biases of +8%, +3%, +17% and +3%. Part of that is the measurements', as two of one compound differ by 13% on average, in the 39 that have several. In rev-vdW-DF2 the change between 92 like pairs was off by 14 kJ/mol (81% of its mean size), with the right sign in 40 of the 53 changes of 10 kJ/mol or more.", "On 29, the kelvins at which a measured pressure is reached were off by 8%, 12%, 8% and 12%, in that order of methods, and the pressures by a mean 1.0, 1.6, 1.0 and 1.7 powers of ten. For the 16 metal-organics, hypothetical packings included, log10 of the calculated pressure over the measured one averaged +1.2, +1.9, +0.1 and +2.4, and 9 M(acac)3's entropies of sublimation were 12 to 20% too high, which r²SCAN+rVV10's high enthalpies offset.", "Hypothetical packings were off by 24% in 25 enthalpies and 15% in 6 temperatures, in rev-vdW-DF2. The worst temperature, ZrBr4's, was off by -44%.", "A second DFT program, our DFT code, repeated 44 early crystals' static energies on the same structures. It differed by a mean 1.5% in r²SCAN+rVV10, but was always lower in rev-vdW-DF2: by 4 to 7% for compounds with carbon, and by up to 18% for halides.", "In small crystals, 680 eV (six tested) or finer grids (five) moved the static energies by 0.6% at most. Another 3 Å on the least vacuum and the mesh's least repeat (eleven) moved them by up to 0.3%, or 2% in SbI3. A larger cell for the vibrations moved six crystals' entropies by up to 1.6%, and their lowest optical modes by up to 7%, but in 39 whose first cell had forces of over 0.04 eV/Å it moved the entropy by up to 6%, and in 17 of those a low mode by 10 to 58%. ", "For a random 30 early molecules of over 35 atoms, a longer search of the gas's shapes, from another seed, gained at most 0.6 kJ/mol (0.3% of the static energy). "], "spin": {"net_unpaired_electrons": "0", "about": "No other spin of the crystal's own molecule was calculated."}, "sublimation": [{"change": "Ga(C7H11N2)(Me)2, crystal → Ga(C7H11N2)(Me)2, gas", "static_energy_kJ_per_mol": {"rev-vdW-DF2": 94.9, "r²SCAN-D4": 93.8, "r²SCAN+rVV10": 100.1, "PBE0-D4": 94.1, "range": "6.3 kJ/mol, 7% of their mean size"}, "enthalpy_at_298_K_kJ_per_mol_guessed_as_2RT_less": {"rev-vdW-DF2": 89.9, "r²SCAN-D4": 88.9, "r²SCAN+rVV10": 95.1, "PBE0-D4": 89.1, "range": "6.2 kJ/mol, 7% of their mean size"}}], "parts_of_the_first_static_energy_kJ_per_mol": {"parting_the_rigid_molecules_in_rev-vdW-DF2": 97.5, "their_relaxing_in_the_gas_in_rev-vdW-DF2": -2.7, "the_D4_term_of_r²SCAN-D4": 52.4, "the_D4_term_of_PBE0-D4": 86.1}, "in_rev-vdW-DF2": {"mean_bonds_Å": {"relaxed_crystal": {"Ga–N": 2.049, "Ga–C": 1.976}, "gas": {"Ga–N": 2.061, "Ga–C": 1.973}}, "crystal": {"density_g_per_cm3": 1.386, "short_contacts_between_molecules_Å": {"C···H": 2.67, "H···H": 2.21, "C···C": 3.35, "Ga···C": 3.86}, "space_group": "P2_1/c", "hall_symbol": "-P 2ybc", "cell_Å_and_degrees": [8.454, 8.952, 14.159, 90.0, 94.456, 90.0], "fractional_sites": "Ga 0.7417 0.2215 0.9300; N 0.5088 0.2110 0.9216; N 0.6955 0.4050 0.8359; C 0.2442 0.2023 0.9321; C 0.2738 0.2874 0.8502; C 0.3910 0.1585 0.9742; C 0.4377 0.2899 0.8461; C 0.8263 0.4311 0.7744; C 0.6653 0.5429 0.8895; C 0.5468 0.3572 0.7794; C 0.8302 0.0664 0.8496; C 0.8458 0.3033 0.0485; H 0.1293 0.1776 0.9582; H 0.1866 0.3393 0.8000; H 0.4197 0.0953 0.0389; H 0.7924 0.5165 0.7202; H 0.8555 0.3261 0.7395; H 0.9312 0.4706 0.8183; H 0.6415 0.6370 0.8399; H 0.7690 0.5702 0.9378; H 0.5624 0.5260 0.9312; H 0.5836 0.2754 0.7266; H 0.4930 0.4532 0.7394; H 0.9549 0.0897 0.8378; H 0.7625 0.0602 0.7800; H 0.8251 0.9557 0.8833; H 0.9056 0.2134 0.0906; H 0.7615 0.3608 0.0916; H 0.9374 0.3848 0.0316"}, "gas": {"Ga(C7H11N2)(Me)2": {"search": "The learned potential OrbMol-v2 relaxed 16 shaken starts, with any groups turned, and no other isomer tried. DFT relaxed the shape that it has in the crystal's start, and the potential's lowest. They ended within 0.3 kJ/mol.", "ligand_atoms_at_bonding_distance": "Ga has 2 C and 2 N", "dipole_D": 4.58, "structure_Å": "Ga 0.321 -0.899 0.580; N -0.791 -0.324 -0.916; N 0.796 1.219 0.655; C -2.360 0.246 -2.431; C -1.448 1.331 -2.312; C -1.933 -0.744 -1.554; C -0.498 0.941 -1.377; C 2.129 1.512 1.208; C -0.249 1.930 1.422; C 0.709 1.593 -0.797; C 2.006 -1.751 0.001; C -0.684 -1.349 2.215; H -3.233 0.197 -3.076; H -1.478 2.277 -2.848; H -2.372 -1.714 -1.337; H 2.349 2.594 1.154; H 2.891 0.960 0.643; H 2.166 1.196 2.261; H -1.229 1.718 0.974; H -0.067 3.020 1.398; H -0.240 1.583 2.464; H 1.646 1.232 -1.261; H 0.682 2.693 -0.908; H 2.447 -1.235 -0.866; H 1.802 -2.789 -0.304; H 2.753 -1.785 0.809; H -0.941 -2.419 2.212; H -1.620 -0.776 2.286; H -0.086 -1.161 3.121"}}}, "run_times": ["r²SCAN single point on a molecule, to choose its spin, in VASP (29 atoms): 50 s on 16 vCPUs (AMD EPYC).", "rev-vdW-DF2 relaxation of a crystal and its cell in VASP (116 atoms): 507 s on 16 vCPUs (Intel Xeon).", "single points on a crystal, up to r²SCAN+rVV10, in VASP (116 atoms): 433 s on 16 vCPUs (AMD EPYC).", "single points on a crystal, up to PBE0, in VASP (116 atoms): 4,653 s on 16 vCPUs (AMD EPYC).", "rev-vdW-DF2 single point on a molecule in its crystal's shape, in VASP (29 atoms): 76 s on 16 vCPUs (AMD EPYC).", "a search of a molecule's shapes, with the learned potential OrbMol-v2 (29 atoms): 46 s on 8 vCPUs (AMD EPYC).", "rev-vdW-DF2 relaxation of a molecule in VASP, 2 runs (29 atoms): 406 to 570 s each on 16 vCPUs (AMD EPYC, Intel Xeon).", "single points on a molecule, up to r²SCAN+rVV10, in VASP (29 atoms): 222 s on 16 vCPUs (AMD EPYC).", "single points on a molecule, up to PBE0, in VASP (29 atoms): 100 s on 16 vCPUs (AMD EPYC)."]}